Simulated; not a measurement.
{"formula": "C14H9IN2", "space_group": "P-1", "property": "band gap under pressure", "method": {"name": "r²SCAN+rVV10, from cells of slightly less and more volume with the shape and atoms relaxed, at 0 K", "program": "dft", "known_error": "In our tests of r²SCAN on nine mostly stiff crystals without moments, the gap's dE/d ln V was on average 1.0 eV from the measured one and its dE/dP 7 meV per GPa, though a soft crystal's error per GPa can be many times that."}, "notes": ["Its molecules, chains or layers are only weakly bound to one another, so the modulus, and any slope per GPa, is rough.", "The slopes leave out spin–orbit coupling, which can change them.", "The remaining notes are on the crystal's structure and ground state.", "In a crystal of molecules, the gap in r²SCAN+rVV10 was typically 35 to 45% narrower than by G₀W₀ in our tests."], "structure": {"cell": {"a": 4.047, "b": 11.338, "c": 13.416, "alpha": 71.2, "beta": 90.4, "gamma": 83.82}, "sites": [["C", "2i", 0.0055, 0.3408, 0.377], ["C", "2i", 0.0196, 0.1676, 0.5789], ["C", "2i", 0.1333, 0.7098, 0.4401], ["C", "2i", 0.134, 0.6231, 0.5417], ["C", "2i", 0.1548, 0.2187, 0.3971], ["C", "2i", 0.1638, 0.1321, 0.498], ["C", "2i", 0.198, 0.2435, 0.9726], ["C", "2i", 0.2237, 0.3639, 0.9739], ["C", "2i", 0.2781, 0.0865, 0.8845], ["C", "2i", 0.3154, 0.2088, 0.887], ["C", "2i", 0.3625, 0.4498, 0.8902], ["C", "2i", 0.4057, 0.7443, 0.2841], ["C", "2i", 0.4629, 0.294, 0.8029], ["C", "2i", 0.4818, 0.415, 0.8061], ["H", "2i", 0.0028, 0.5921, 0.7016], ["H", "2i", 0.0337, 0.0996, 0.6577], ["H", "2i", 0.0858, 0.1765, 0.0361], ["H", "2i", 0.1341, 0.3902, 0.0405], ["H", "2i", 0.2505, 0.528, 0.5565], ["H", "2i", 0.2795, 0.0369, 0.5147], ["H", "2i", 0.3785, 0.5446, 0.8905], ["H", "2i", 0.4086, 0.5196, 0.2592], ["H", "2i", 0.4263, 0.8414, 0.2802], ["N", "2i", 0.243, 0.9879, 0.8808], ["N", "2i", 0.274, 0.6677, 0.3613], ["I", "2i", 0.3727, 0.1648, 0.2746]], "relaxed_in": "r²SCAN+rVV10", "starting_structure": "a measured one from the Crystallography Open Database"}, "values": {"gap_slope_with_pressure_meV_per_GPa": -87.4, "gap_slope_with_log_volume_eV": 1.01, "least_direct_gap_slope_with_log_volume_eV": 1.78, "hydrostatic_bulk_modulus_GPa": 11.5}, "ground_state": {"method": "r²SCAN+rVV10", "program": "dft", "energy_above_hull_meV_per_atom": 298, "band_gap_eV": 2.16, "band_gap_with_spin_orbit_eV": 2.15, "magnetic_order": "none"}, "notes_on_the_results": {"notes": ["With 2% less and more volume (steps of 0.02 in ln V), and the shape and atoms relaxed, the pressure changes by +0.25 and −0.21 GPa, which is a bulk modulus of 11.5 GPa. Each 1% of volume changes a by 0.58%, b by 0.20% and c by 0.21%, and the angles too.", "The r²SCAN+rVV10 gap changes by −20 meV when squeezed and by +20 meV when stretched, so dE/d ln V is 1.01 eV and dE/dP is −87.4 meV per GPa.", "The least direct gap changes by −37 meV when squeezed and by +34 meV when stretched, so its dE/d ln V is 1.78 eV and its dE/dP is −154.5 meV per GPa."]}, "run_times": {"this_property": ["r²SCAN+rVV10 relaxation in a fixed cell, 11 runs (52 atoms, 72 k-points): from 29 s (1 step) to 2.9 min (9 steps) on 16 vCPUs, summing to 19 min.", "r²SCAN+rVV10 single point with band energies, 3 runs (52 atoms, 20 k-points): from 17 s to 38 s (both of those: bands at 46 k-points) on 16 vCPUs, summing to 87 s.", "Together these used 5.4 vCPU-hours."]}}